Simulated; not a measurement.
{"formula": "ZnTe", "space_group": "P6_3mc", "property": "effective masses", "method": {"name": "r²SCAN+rVV10 without spin–orbit coupling or phonons, as the bare bands' conductivity masses, averaged over each edge's carriers at 300 K", "program": "The DFT code and BoltzTraP2 26.3.1", "known_error": "In our tests against HSE06 with spin–orbit coupling, r²SCAN's mean masses were 8% off for the electrons of 12 semiconductors and 13% off for the holes of nine, which were mostly too light."}, "notes": ["A carrier's mass is the harmonic mean over directions.", "The distance to the next band is the least at one k-point, among the states within 0.1 eV of the edge.", "Spin–orbit coupling on its heavy atoms can change the masses markedly.", "Spin–orbit coupling splits a degenerate valence top, and can make the holes' density-of-states mass lighter.", "The remaining notes are on the crystal's structure and ground state.", "A real form can lie above another if it is made at high pressure or temperature. DFT can also misrank two forms, as r²SCAN puts rutile above anatase, and hcp Co above bcc.", "The gap in r²SCAN+rVV10 is typically 20 to 30% too narrow, by our tests.", "With spin–orbit coupling a gap in r²SCAN+rVV10 is usually too narrow, so it needn't be nearer the real one than the gap without."], "values": {"electron_mass_mₑ": 0.13, "electron_masses_by_direction_mₑ": {"in the ab plane": 0.14, "along c": 0.11}, "electron_density_of_states_mass_mₑ": 0.12, "effective_density_of_conduction_states_at_300_K_per_cm3": 1.1e+18, "conduction_bottom_at": "Γ", "distance_to_the_next_conduction_band_eV": 0.05, "hole_mass_mₑ": 0.72, "hole_masses_by_direction_mₑ": {"in the ab plane": 0.62, "along c": 1.0}, "hole_density_of_states_mass_mₑ": 1.1, "effective_density_of_valence_states_at_300_K_per_cm3": 3.1e+19, "valence_top_at": "Γ", "distance_to_the_next_valence_band_eV": 0.0}, "measured": ["Measured on ZnTe (F-43m): electron mass 0.13 m_e.", "Measured on ZnTe (cubic, F-43m): electron mass 0.122 m_e.", "Measured on ZnTe (F-43m): electron mass 0.12 m_e (average weighted mass).", "Measured on ZnTe (F-43m): electron mass 0.12 m_e (weighted average over directions).", "Measured on ZnTe (F-43m): hole mass 0.65 m_e (298 K).", "Measured on ZnTe (phase not stated): hole mass 0.6 m_e (300 K, zincblende and wurtzite not distinguished).", "Measured on ZnTe (phase not stated): hole mass 0.6 m_e (weighted average).", "Measured on ZnTe (F-43m): hole mass 0.68 m_e.", "Measured on ZnTe (F-43m): hole mass 0.6 m_e (300 K)."], "structure": {"cell": {"a": 4.288, "c": 7.066}, "sites": [["Zn", "2b", "1/3", "2/3", 0], ["Te", "2b", "1/3", "2/3", 0.3732]], "relaxed_in": "r²SCAN+rVV10", "starting_structure": "a measured one from the Crystallography Open Database"}, "ground_state": {"method": "r²SCAN+rVV10", "program": "dft", "energy_above_hull_meV_per_atom": 6, "magnetic_order": "none"}, "notes_on_the_results": {"notes": ["Two bands meet at the valence top.", "The remaining notes are on the crystal's structure and ground state.", "The crystal lies 6 meV per atom above another structure of this formula, a measured one (COD 1523214) in space group F-43m."]}, "run_times": {"this_property": ["r²SCAN+rVV10 single point with band energies, 6 runs (4 atoms, 108 k-points): from 6 s (bands at 46 k-points) to 19 s (bands at 320 k-points) on 4 vCPUs, summing to 79 s.", "BoltzTraP2, band interpolation and Boltzmann transport (4 atoms, 5 bands, 296 irreducible k-points): 24 s on 4 vCPUs (Intel Xeon).", "Together these used 6.9 vCPU-minutes."]}}